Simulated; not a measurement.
{"material": "amorphous Al₀.₈Ti₀.₂O₁.₆ on Si₃Ge", "family": "amorphous insulators on silicon, germanium and other cubic channels", "design": {"channel": "Si3Ge", "host": "Al", "guest": "Ti", "share": 0.2, "nitrogen": 0}, "what": "one periodic stack of amorphous Al₀.₈Ti₀.₂O₁.₆ and Si₃Ge(001), with two interfaces", "formula": "Al40Ti10Ge24O96Si64", "method": "A stack is periodic, with two abrupt interfaces on Si₃Ge(001), and has no native oxide, interlayer, hydrogen or fixed charge. The insulator has just enough extra anions to take the electrons of the faces' cut bonds. The channel is an unstrained, ordered cell of eight atoms, and not a random alloy. The insulator was melted and quenched between the faces by the learned potential PET-MAD, with every mass set to 25 u, under restraints that keep the channel whole, its back bonds free of anions, the anions apart and the film unpolarised. Then r²SCAN relaxed it for up to about eight steps at one k-point, with the channel's inner planes held, and lined up the two sides by the potentials at their atoms. The insulator's edges are medians over 6 cells of the glass alone, which PET-MAD quenched and r²SCAN relaxed. They are from PBE0 with 1/ε∞ of exact exchange, in one snapshot of PET-MAD's zero-point and 300 K vibrations. The channel's edges are HSE06's at r²SCAN's lattice, with the valence edge raised as spin–orbit coupling raises r²SCAN's. The code is our DFT code, but for the channel's lattice and spin–orbit shift and the glass's ε∞, which are VASP's.", "check_against_measurements": {"summary": "This method failed its check, against internal photoemission from one group on 12 channels and photoemission from seven groups on silicon. Between channels, a change in the insulator's conduction edge over the channel's valence edge was 0.68 eV off (root mean square), where 0.5 was allowed and predicting no change gives 0.70. A change of insulator was 0.69 eV off for electrons, against 0.64, and 0.87 for holes, against 0.92. Without silica, both were about twice as far off as predicting no change. Against internal photoemission, the conduction edges of insulators other than silica lay 0.5 eV too low on silicon, on average, and 0.5 eV too high on germanium. Barriers for holes were 0.7 eV too high on average, and Al₂O₃'s and HfO₂'s on silicon 0.9 to 2.3 eV too high. Nine of the alloy channels weren't compared, SiGe among them. The channel's gap, which the barrier for electrons subtracts, is unchecked, as are the density, the permittivity and the bonds.", "properties": {}}, "caveats": ["The potential feels no long-range field, and it sets where the ions near the interface end up, and so the interface's dipole. Melting eight pairs again in r²SCAN moved their mean barriers by up to 0.7 eV, and the standard errors leave that out.", "A stack has a gap if r²SCAN gives it over 0.3 eV at its one k-point. The others are averaged in, and the mean is unsound if they are the majority.", "By our own rule, a cell is partly crystallised if its cations' strongest Bragg peak is over half a perfect crystal's. Glassy ones have 0.15 to 0.4 of it, and some lie between.", "The hybrid's gaps of these glasses can miss those of real films by about 2 eV either way. Silica's is 9.9 eV against a measured 8.9 (Afanas'ev and Stesmans, 2000)."], "against_photoemission": "This very pair wasn't compared. In the check's Al₂O₃ on Si, the insulator's conduction edge over the channel's valence edge is 1.37 eV below the median of 4 series of measurements (whose values span 0.6 eV), and the barrier for holes is 1.87 eV above the median of 6 series of measurements (whose values span 1.0 eV). This design may miss by another amount.", "this_stack": {"electron_barrier_ev": null, "hole_barrier_ev": null, "r2scan_gap_at_one_k_point_ev": 0.792}, "mean_of_all_stacks": {"electron_barrier_ev": null, "hole_barrier_ev": null, "percent_with_a_gap": 20.0}, "partly_crystallised": false, "strongest_bragg_peak_of_the_cations": 0.171, "mean_atom_of_the_channel_faces": {"bonds_to_insulator_anions": 1.938, "bonds_to_insulator_cations": 0.0, "bonds_along_the_face": 0.0, "share_with_under_four_bonds": 0.062}, "largest_force_left_ev_angstrom": 0.125, "quench_ps": 13.8, "structure_from_learned_potential": {"lattice_angstrom": [[10.99, 0.0, 0.0], [0.0, 10.99, 0.0], [0.0, 0.0, 30.424]], "sites_fractional": [["Si", 0.9752, 0.9856, 0.4535], ["Si", 0.2894, 0.26, 0.4594], ["Si", 0.9638, 0.4674, 0.4403], ["Si", 0.2741, 0.767, 0.4531], ["Si", 0.4682, 0.9813, 0.4524], ["Si", 0.772, 0.2589, 0.4515], ["Si", 0.4802, 0.4801, 0.4514], ["Si", 0.7703, 0.7766, 0.4588], ["Ge", 0.133, 0.3605, 0.4117], ["Si", 0.3735, 0.1242, 0.4063], ["Ge", 0.1227, 0.8732, 0.4111], ["Si", 0.3783, 0.6262, 0.4072], ["Ge", 0.6213, 0.3654, 0.4092], ["Si", 0.8782, 0.1247, 0.4055], ["Ge", 0.6207, 0.8717, 0.4112], ["Si", 0.8692, 0.6349, 0.4089], ["Si", 0.0013, 0.2477, 0.3614], ["Ge", 0.2448, 0.9998, 0.362], ["Si", 0.0009, 0.7498, 0.3627], ["Ge", 0.2485, 0.5009, 0.3628], ["Si", 0.499, 0.2463, 0.3612], ["Ge", 0.7462, 0.9988, 0.3624], ["Si", 0.5019, 0.7484, 0.362], ["Ge", 0.7459, 0.4989, 0.363], ["Si", 0.1236, 0.1264, 0.3161], ["Si", 0.3764, 0.3736, 0.3161], ["Si", 0.1236, 0.6264, 0.3161], ["Si", 0.3764, 0.8736, 0.3161], ["Si", 0.6236, 0.1264, 0.3161], ["Si", 0.8764, 0.3736, 0.3161], ["Si", 0.6236, 0.6264, 0.3161], ["Si", 0.8764, 0.8736, 0.3161], ["Si", 0.9986, 0.0014, 0.2719], ["Si", 0.2514, 0.2486, 0.2719], ["Si", 0.9986, 0.5014, 0.2719], ["Si", 0.2514, 0.7486, 0.2719], ["Si", 0.4986, 0.0014, 0.2719], ["Si", 0.7514, 0.2486, 0.2719], ["Si", 0.4986, 0.5014, 0.2719], ["Si", 0.7514, 0.7486, 0.2719], ["Ge", 0.1236, 0.3736, 0.2268], ["Si", 0.3764, 0.1264, 0.2268], ["Ge", 0.1236, 0.8736, 0.2268], ["Si", 0.3764, 0.6264, 0.2268], ["Ge", 0.6236, 0.3736, 0.2268], ["Si", 0.8764, 0.1264, 0.2268], ["Ge", 0.6236, 0.8736, 0.2268], ["Si", 0.8764, 0.6264, 0.2268], ["Si", 0.9986, 0.2486, 0.1806], ["Ge", 0.2514, 0.0014, 0.1806], ["Si", 0.9986, 0.7486, 0.1806], ["Ge", 0.2514, 0.5014, 0.1806], ["Si", 0.4986, 0.2486, 0.1806], ["Ge", 0.7514, 0.0014, 0.1806], ["Si", 0.4986, 0.7486, 0.1806], ["Ge", 0.7514, 0.5014, 0.1806], ["Si", 0.1236, 0.1264, 0.1355], ["Si", 0.3764, 0.3736, 0.1355], ["Si", 0.1236, 0.6264, 0.1355], ["Si", 0.3764, 0.8736, 0.1355], ["Si", 0.6236, 0.1264, 0.1355], ["Si", 0.8764, 0.3736, 0.1355], ["Si", 0.6236, 0.6264, 0.1355], ["Si", 0.8764, 0.8736, 0.1355], ["Si", 0.9938, 0.0077, 0.0889], ["Si", 0.2529, 0.2477, 0.0899], ["Si", 0.0044, 0.4945, 0.0924], ["Si", 0.2429, 0.7572, 0.0946], ["Si", 0.5007, 0.0047, 0.0917], ["Si", 0.7522, 0.2479, 0.0895], ["Si", 0.5053, 0.4973, 0.0909], ["Si", 0.7514, 0.7483, 0.0901], ["Ge", 0.1243, 0.3689, 0.0443], ["Si", 0.3917, 0.1378, 0.0448], ["Ge", 0.1155, 0.874, 0.0458], ["Si", 0.3754, 0.6348, 0.0565], ["Ge", 0.6274, 0.3668, 0.0413], ["Si", 0.8754, 0.1333, 0.0402], ["Ge", 0.6269, 0.8811, 0.0464], ["Si", 0.8834, 0.6191, 0.0487], ["Si", 0.994, 0.2637, 0.9935], ["Ge", 0.2732, 0.9893, 0.0068], ["Si", 0.0238, 0.7142, 0.0035], ["Ge", 0.2516, 0.5211, 0.0087], ["Si", 0.5299, 0.2297, 0.9908], ["Ge", 0.7377, 0.0105, 0.9929], ["Si", 0.4782, 0.7654, 0.0105], ["Ge", 0.7793, 0.485, 0.9968], ["O", 0.6708, 0.3255, 0.6525], ["O", 0.5821, 0.9817, 0.7209], ["O", 0.7858, 0.8108, 0.6005], ["O", 0.1599, 0.0999, 0.8692], ["O", 0.1362, 0.1726, 0.5861], ["O", 0.4734, 0.7863, 0.9138], ["O", 0.5987, 0.6123, 0.8162], ["O", 0.9126, 0.3712, 0.965], ["O", 0.1572, 0.0945, 0.7877], ["O", 0.162, 0.9736, 0.6387], ["O", 0.7388, 0.5553, 0.9483], ["Al", 0.6547, 0.3411, 0.5939], ["Al", 0.1147, 0.3839, 0.755], ["O", 0.9708, 0.651, 0.6427], ["O", 0.9534, 0.4887, 0.7769], ["Al", 0.5446, 0.1093, 0.7583], ["O", 0.3755, 0.6925, 0.84], ["Al", 0.7854, 0.0483, 0.8078], ["O", 0.0501, 0.0485, 0.7117], ["Ti", 0.2063, 0.622, 0.5493], ["O", 0.6227, 0.121, 0.9783], ["O", 0.3617, 0.9489, 0.8711], ["O", 0.093, 0.5061, 0.7118], ["Al", 0.8102, 0.8652, 0.8963], ["O", 0.9042, 0.0622, 0.5886], ["Al", 0.1878, 0.1561, 0.9227], ["O", 0.8627, 0.3788, 0.462], ["Al", 0.9106, 0.1409, 0.7234], ["Al", 0.3426, 0.2458, 0.6937], ["O", 0.702, 0.7451, 0.887], ["O", 0.9915, 0.2693, 0.7564], ["O", 0.3706, 0.8745, 0.468], ["Al", 0.5411, 0.8695, 0.7617], ["Al", 0.632, 0.1062, 0.5278], ["O", 0.364, 0.1997, 0.8219], ["O", 0.3992, 0.0732, 0.5768], ["O", 0.9617, 0.8223, 0.8834], ["O", 0.9217, 0.1823, 0.664], ["O", 0.3402, 0.5017, 0.9633], ["O", 0.2541, 0.3, 0.9149], ["Ti", 0.8476, 0.3341, 0.6571], ["Al", 0.8488, 0.3622, 0.752], ["O", 0.9105, 0.1282, 0.8318], ["O", 0.6861, 0.9623, 0.5488], ["O", 0.2361, 0.6553, 0.7642], ["O", 0.6214, 0.2005, 0.5732], ["O", 0.8425, 0.022, 0.7541], ["Ti", 0.0575, 0.185, 0.8305], ["O", 0.783, 0.9539, 0.9421], ["Ti", 0.1218, 0.5914, 0.6576], ["O", 0.6379, 0.0024, 0.6333], ["Al", 0.4035, 0.743, 0.6083], ["O", 0.0612, 0.5353, 0.5544], ["Al", 0.663, 0.9069, 0.6796], ["Al", 0.8389, 0.7466, 0.656], ["O", 0.1894, 0.2312, 0.6665], ["O", 0.7262, 0.7309, 0.5063], ["O", 0.4603, 0.7483, 0.7284], ["Al", 0.3865, 0.404, 0.9221], ["O", 0.8844, 0.7091, 0.7158], ["O", 0.4967, 0.2423, 0.7291], ["Al", 0.4562, 0.8237, 0.8589], ["O", 0.8256, 0.9016, 0.6799], ["Ti", 0.0801, 0.1031, 0.6533], ["Al", 0.9546, 0.7907, 0.826], ["Al", 0.9475, 0.5698, 0.7252], ["O", 0.3255, 0.466, 0.8696], ["O", 0.8747, 0.8811, 0.4662], ["Ti", 0.2241, 0.7251, 0.816], ["Al", 0.8522, 0.8596, 0.7393], ["Al", 0.389, 0.4548, 0.6137], ["O", 0.782, 0.2474, 0.7209], ["O", 0.2086, 0.7774, 0.9154], ["O", 0.0202, 0.0506, 0.4984], ["O", 0.2642, 0.0234, 0.9482], ["O", 0.354, 0.5434, 0.5583], ["Al", 0.9504, 0.4161, 0.9064], ["Al", 0.8409, 0.5208, 0.8201], ["Ti", 0.001, 0.1415, 0.5489], ["Al", 0.5401, 0.6482, 0.6888], ["O", 0.2566, 0.1997, 0.5056], ["O", 0.3116, 0.3191, 0.5886], ["Al", 0.3321, 0.3351, 0.7946], ["Ti", 0.6087, 0.6463, 0.9246], ["O", 0.2187, 0.6925, 0.4946], ["Al", 0.2967, 0.9567, 0.6681], ["Al", 0.7723, 0.9773, 0.5989], ["O", 0.2242, 0.7034, 0.6755], ["Al", 0.1711, 0.3298, 0.6192], ["O", 0.376, 0.8605, 0.9867], ["O", 0.5174, 0.0602, 0.4923], ["O", 0.4267, 0.0034, 0.7787], ["O", 0.534, 0.7245, 0.5677], ["Al", 0.6951, 0.756, 0.82], ["Ti", 0.3054, 0.0484, 0.8216], ["Al", 0.3341, 0.8774, 0.9258], ["Ti", 0.0715, 0.6988, 0.908], ["O", 0.6611, 0.7415, 0.6709], ["Al", 0.1769, 0.4025, 0.8747], ["O", 0.4236, 0.3628, 0.6631], ["O", 0.482, 0.2964, 0.9484], ["O", 0.2516, 0.7369, 0.5871], ["O", 0.7371, 0.1863, 0.4948], ["Al", 0.9572, 0.4222, 0.5729], ["O", 0.0791, 0.6826, 0.841], ["O", 0.5466, 0.4557, 0.5857], ["O", 0.6497, 0.1204, 0.7998], ["O", 0.0379, 0.3062, 0.8768], ["O", 0.8401, 0.6795, 0.8156], ["O", 0.4439, 0.6161, 0.6431], ["O", 0.0711, 0.1769, 0.9621], ["O", 0.9663, 0.2939, 0.5382], ["O", 0.8424, 0.4664, 0.8717], ["Al", 0.453, 0.5479, 0.8456], ["Al", 0.2959, 0.1804, 0.5612], ["Al", 0.5095, 0.5701, 0.5471], ["O", 0.7029, 0.8125, 0.7611], ["O", 0.4541, 0.4414, 0.7986], ["O", 0.8068, 0.4008, 0.595], ["O", 0.5445, 0.5414, 0.4933], ["O", 0.081, 0.5178, 0.9053], ["O", 0.5621, 0.6761, 0.9821], ["O", 0.249, 0.9029, 0.7202], ["O", 0.5227, 0.524, 0.8989], ["O", 0.1382, 0.6284, 0.9908], ["Al", 0.5936, 0.4956, 0.7769], ["O", 0.858, 0.4537, 0.7001], ["Al", 0.2965, 0.7478, 0.7235], ["O", 0.3775, 0.3786, 0.4668], ["O", 0.7368, 0.4299, 0.7864], ["Al", 0.4796, 0.0391, 0.6231], ["O", 0.2172, 0.8829, 0.8033], ["O", 0.0142, 0.377, 0.6255], ["Al", 0.5613, 0.3543, 0.693], ["O", 0.4171, 0.8826, 0.638], ["O", 0.9954, 0.8569, 0.774], ["O", 0.5601, 0.8485, 0.8194], ["O", 0.2253, 0.4848, 0.6296], ["Al", 0.6784, 0.799, 0.5549], ["O", 0.9643, 0.7364, 0.9561], ["O", 0.3862, 0.095, 0.6696], ["O", 0.1737, 0.3711, 0.8125], ["O", 0.2668, 0.3228, 0.7404], ["O", 0.5771, 0.5062, 0.718], ["Al", 0.1243, 0.9572, 0.7566], ["O", 0.7967, 0.906, 0.8375]]}, "structure_after_r2scan": {"lattice_angstrom": [[10.99, 0.0, 0.0], [0.0, 10.99, 0.0], [0.0, 0.0, 30.424]], "sites_fractional": [["Si", 0.9748, 0.9826, 0.4521], ["Si", 0.2862, 0.2587, 0.4573], ["Si", 0.9585, 0.4622, 0.4374], ["Si", 0.2753, 0.764, 0.4516], ["Si", 0.4664, 0.9801, 0.4508], ["Si", 0.7718, 0.2523, 0.4491], ["Si", 0.4791, 0.4763, 0.4497], ["Si", 0.7696, 0.7744, 0.4576], ["Ge", 0.1316, 0.3605, 0.4111], ["Si", 0.3719, 0.1227, 0.4055], ["Ge", 0.1228, 0.8706, 0.4108], ["Si", 0.3795, 0.6241, 0.4065], ["Ge", 0.6205, 0.3618, 0.4083], ["Si", 0.8806, 0.1217, 0.4041], ["Ge", 0.6204, 0.8706, 0.4112], ["Si", 0.8686, 0.6341, 0.4085], ["Si", 0.0013, 0.2469, 0.3605], ["Ge", 0.244, 0.9986, 0.3613], ["Si", 0.0004, 0.7488, 0.3621], ["Ge", 0.2482, 0.5002, 0.3623], ["Si", 0.497, 0.2445, 0.3603], ["Ge", 0.7459, 0.9975, 0.3617], ["Si", 0.5017, 0.748, 0.3614], ["Ge", 0.7454, 0.497, 0.3625], ["Si", 0.1236, 0.1264, 0.3161], ["Si", 0.3764, 0.3736, 0.3161], ["Si", 0.1236, 0.6264, 0.3161], ["Si", 0.3764, 0.8736, 0.3161], ["Si", 0.6236, 0.1264, 0.3161], ["Si", 0.8764, 0.3736, 0.3161], ["Si", 0.6236, 0.6264, 0.3161], ["Si", 0.8764, 0.8736, 0.3161], ["Si", 0.9986, 0.0014, 0.2719], ["Si", 0.2514, 0.2486, 0.2719], ["Si", 0.9986, 0.5014, 0.2719], ["Si", 0.2514, 0.7486, 0.2719], ["Si", 0.4986, 0.0014, 0.2719], ["Si", 0.7514, 0.2486, 0.2719], ["Si", 0.4986, 0.5014, 0.2719], ["Si", 0.7514, 0.7486, 0.2719], ["Ge", 0.1236, 0.3736, 0.2268], ["Si", 0.3764, 0.1264, 0.2268], ["Ge", 0.1236, 0.8736, 0.2268], ["Si", 0.3764, 0.6264, 0.2268], ["Ge", 0.6236, 0.3736, 0.2268], ["Si", 0.8764, 0.1264, 0.2268], ["Ge", 0.6236, 0.8736, 0.2268], ["Si", 0.8764, 0.6264, 0.2268], ["Si", 0.9986, 0.2486, 0.1806], ["Ge", 0.2514, 0.0014, 0.1806], ["Si", 0.9986, 0.7486, 0.1806], ["Ge", 0.2514, 0.5014, 0.1806], ["Si", 0.4986, 0.2486, 0.1806], ["Ge", 0.7514, 0.0014, 0.1806], ["Si", 0.4986, 0.7486, 0.1806], ["Ge", 0.7514, 0.5014, 0.1806], ["Si", 0.1236, 0.1264, 0.1355], ["Si", 0.3764, 0.3736, 0.1355], ["Si", 0.1236, 0.6264, 0.1355], ["Si", 0.3764, 0.8736, 0.1355], ["Si", 0.6236, 0.1264, 0.1355], ["Si", 0.8764, 0.3736, 0.1355], ["Si", 0.6236, 0.6264, 0.1355], ["Si", 0.8764, 0.8736, 0.1355], ["Si", 0.9931, 0.0082, 0.0888], ["Si", 0.2511, 0.2492, 0.0897], ["Si", 0.0033, 0.4955, 0.092], ["Si", 0.2418, 0.7579, 0.0941], ["Si", 0.5011, 0.0046, 0.0914], ["Si", 0.7497, 0.25, 0.0893], ["Si", 0.504, 0.4988, 0.0909], ["Si", 0.7497, 0.7495, 0.0901], ["Ge", 0.1238, 0.3715, 0.0431], ["Si", 0.3897, 0.1382, 0.0448], ["Ge", 0.1142, 0.8761, 0.0446], ["Si", 0.373, 0.6341, 0.0559], ["Ge", 0.625, 0.3706, 0.0406], ["Si", 0.8726, 0.1343, 0.0401], ["Ge", 0.6256, 0.8807, 0.0453], ["Si", 0.8815, 0.6212, 0.0484], ["Si", 0.9898, 0.2658, 0.9936], ["Ge", 0.273, 0.9896, 0.007], ["Si", 0.0216, 0.7162, 0.0035], ["Ge", 0.2495, 0.5247, 0.0071], ["Si", 0.5258, 0.2317, 0.9915], ["Ge", 0.7338, 0.0149, 0.993], ["Si", 0.4756, 0.7644, 0.0102], ["Ge", 0.7785, 0.4874, 0.9968], ["O", 0.6669, 0.3208, 0.6504], ["O", 0.5764, 0.9783, 0.7199], ["O", 0.7792, 0.8072, 0.5996], ["O", 0.1559, 0.0994, 0.8696], ["O", 0.1303, 0.1675, 0.5851], ["O", 0.4698, 0.7878, 0.9137], ["O", 0.5938, 0.6116, 0.8148], ["O", 0.9089, 0.3737, 0.9646], ["O", 0.1541, 0.0943, 0.7877], ["O", 0.1544, 0.9689, 0.6388], ["O", 0.7364, 0.5545, 0.9475], ["Al", 0.6519, 0.3374, 0.5919], ["Al", 0.1102, 0.3842, 0.7538], ["O", 0.9661, 0.646, 0.6454], ["O", 0.9516, 0.4902, 0.7732], ["Al", 0.5395, 0.1059, 0.7574], ["O", 0.3718, 0.6922, 0.8405], ["Al", 0.782, 0.0485, 0.807], ["O", 0.0478, 0.0481, 0.7119], ["Ti", 0.2017, 0.6171, 0.5475], ["O", 0.6183, 0.1234, 0.978], ["O", 0.3584, 0.9496, 0.8708], ["O", 0.0926, 0.5045, 0.7093], ["Al", 0.8043, 0.8672, 0.8962], ["O", 0.8921, 0.0601, 0.5854], ["Al", 0.1833, 0.1561, 0.9231], ["O", 0.8588, 0.3757, 0.4603], ["Al", 0.9072, 0.14, 0.7225], ["Al", 0.3387, 0.2419, 0.6931], ["O", 0.6976, 0.7454, 0.886], ["O", 0.9873, 0.2708, 0.753], ["O", 0.3704, 0.8721, 0.4669], ["Al", 0.5381, 0.8661, 0.7611], ["Al", 0.6303, 0.1017, 0.5254], ["O", 0.3596, 0.1999, 0.8212], ["O", 0.3936, 0.0703, 0.576], ["O", 0.9558, 0.8235, 0.8832], ["O", 0.9176, 0.1758, 0.6625], ["O", 0.332, 0.5075, 0.9599], ["O", 0.2497, 0.2999, 0.9148], ["Ti", 0.8436, 0.329, 0.6554], ["Al", 0.8464, 0.3642, 0.7492], ["O", 0.909, 0.1284, 0.83], ["O", 0.6775, 0.9559, 0.547], ["O", 0.2309, 0.6537, 0.7656], ["O", 0.6246, 0.1977, 0.5701], ["O", 0.8382, 0.0218, 0.753], ["Ti", 0.0563, 0.1849, 0.831], ["O", 0.7748, 0.9558, 0.9416], ["Ti", 0.1236, 0.5907, 0.6558], ["O", 0.6288, 0.9974, 0.632], ["Al", 0.3974, 0.7356, 0.6074], ["O", 0.0573, 0.5307, 0.5539], ["Al", 0.6575, 0.9044, 0.6787], ["Al", 0.8319, 0.7447, 0.6559], ["O", 0.1865, 0.2289, 0.6655], ["O", 0.7249, 0.7274, 0.505], ["O", 0.456, 0.7443, 0.7278], ["Al", 0.3828, 0.4042, 0.9214], ["O", 0.8765, 0.7083, 0.7158], ["O", 0.4927, 0.2373, 0.7273], ["Al", 0.4528, 0.8241, 0.8591], ["O", 0.8198, 0.9, 0.6791], ["Ti", 0.0771, 0.1012, 0.6535], ["Al", 0.9492, 0.7917, 0.8258], ["Al", 0.946, 0.5701, 0.7199], ["O", 0.3228, 0.4621, 0.8676], ["O", 0.8727, 0.8799, 0.4651], ["Ti", 0.2195, 0.7252, 0.8173], ["Al", 0.8472, 0.8587, 0.739], ["Al", 0.3851, 0.4481, 0.6123], ["O", 0.7789, 0.2478, 0.7185], ["O", 0.2038, 0.7802, 0.914], ["O", 0.0205, 0.0472, 0.4972], ["O", 0.2613, 0.0244, 0.9482], ["O", 0.3494, 0.5395, 0.5571], ["Al", 0.9455, 0.4179, 0.9056], ["Al", 0.841, 0.5218, 0.8174], ["Ti", 0.9945, 0.137, 0.5476], ["Al", 0.5347, 0.6444, 0.6876], ["O", 0.2528, 0.198, 0.5036], ["O", 0.3058, 0.3147, 0.5867], ["Al", 0.3268, 0.3356, 0.7943], ["Ti", 0.6057, 0.6453, 0.9241], ["O", 0.2182, 0.6901, 0.4933], ["Al", 0.2888, 0.9495, 0.6682], ["Al", 0.7625, 0.9739, 0.597], ["O", 0.2264, 0.6998, 0.6756], ["Al", 0.1667, 0.3245, 0.6177], ["O", 0.3736, 0.8601, 0.9861], ["O", 0.5129, 0.0613, 0.4906], ["O", 0.4218, 0.0016, 0.7781], ["O", 0.5283, 0.7187, 0.5664], ["Al", 0.6907, 0.7553, 0.8198], ["Ti", 0.303, 0.0477, 0.8213], ["Al", 0.3309, 0.8786, 0.9257], ["Ti", 0.0664, 0.7007, 0.9085], ["O", 0.6553, 0.7389, 0.6703], ["Al", 0.1727, 0.4026, 0.8748], ["O", 0.4208, 0.3561, 0.6613], ["O", 0.4772, 0.2986, 0.9489], ["O", 0.2437, 0.7283, 0.5873], ["O", 0.7381, 0.1758, 0.4918], ["Al", 0.9527, 0.4174, 0.5718], ["O", 0.073, 0.6841, 0.8409], ["O", 0.5411, 0.4489, 0.5838], ["O", 0.6454, 0.118, 0.7983], ["O", 0.0338, 0.3069, 0.8765], ["O", 0.8362, 0.6802, 0.8149], ["O", 0.4405, 0.6096, 0.6416], ["O", 0.0648, 0.1792, 0.9612], ["O", 0.9607, 0.29, 0.5367], ["O", 0.8413, 0.4662, 0.869], ["Al", 0.4498, 0.5473, 0.8445], ["Al", 0.2898, 0.1759, 0.5593], ["Al", 0.5048, 0.5644, 0.5456], ["O", 0.6988, 0.8125, 0.761], ["O", 0.4502, 0.4409, 0.7971], ["O", 0.8025, 0.4002, 0.5938], ["O", 0.5423, 0.5366, 0.4921], ["O", 0.0766, 0.5192, 0.9044], ["O", 0.556, 0.6731, 0.981], ["O", 0.2421, 0.898, 0.7205], ["O", 0.5193, 0.5237, 0.8978], ["O", 0.1347, 0.6306, 0.9891], ["Al", 0.59, 0.495, 0.7755], ["O", 0.8553, 0.4519, 0.6968], ["Al", 0.2925, 0.7442, 0.7247], ["O", 0.3753, 0.3763, 0.4651], ["O", 0.7351, 0.4322, 0.7839], ["Al", 0.4695, 0.0313, 0.6226], ["O", 0.2131, 0.8826, 0.8036], ["O", 0.0096, 0.3692, 0.6238], ["Al", 0.5582, 0.3494, 0.6915], ["O", 0.4075, 0.8763, 0.6367], ["O", 0.9907, 0.8573, 0.7737], ["O", 0.5549, 0.8465, 0.8189], ["O", 0.2225, 0.4786, 0.629], ["Al", 0.6729, 0.7934, 0.5535], ["O", 0.96, 0.7391, 0.956], ["O", 0.3777, 0.0881, 0.6693], ["O", 0.1679, 0.3694, 0.8116], ["O", 0.2632, 0.3214, 0.7396], ["O", 0.5728, 0.5022, 0.7163], ["Al", 0.1196, 0.9564, 0.757], ["O", 0.7928, 0.9066, 0.8369]]}, "definitions": "The barrier for holes is the channel's valence edge less the insulator's, and that for electrons is the insulator's conduction edge less the channel's. By our own rule, the glass's valence edge passes over one filled level for every 20 anions, which in oxides usually puts it 0.2 to 0.7 eV under the highest, and with nitrogen can put it further. Its conduction edge passes over up to as many empty levels that are spread over fewer than ten atoms.", "notes_on_the_results": {"why_null": "Most of this design's stacks have no gap, so charge can cross their interfaces and pin the line-up. The mean barriers are left null, as are those of each stack with no gap. On silicon, melts by this potential put the conduction edges of Al₂O₃, AlN and ZrO₂ 0.9 to 1.7 eV below those from internal photoemission. Si₃Ge wasn't compared, but its faces are mostly silicon, so its barriers are left null too where the cations are mostly Al or mostly Zr."}, "run_times": ["r²SCAN and HSE06 on the channel's crystal in our DFT code (8 atoms): 120 s on 16 vCPUs (Intel Xeon).", "melt, quench and vibrations of the glass with PET-MAD, 6 runs (117 atoms): 1,139 to 1,204 s each on 4 vCPUs (Intel Xeon).", "r²SCAN relaxation of the glass in our DFT code, 6 runs (117 atoms): 172 to 680 s each on 16 vCPUs (AMD EPYC, Intel Xeon).", "levels of the glass in our DFT code, once with HSE06 and twice with dielectric-dependent PBE0, 6 runs (117 atoms): 210 to 465 s each on 16 vCPUs (AMD EPYC).", "melt and quench of the insulator on the channel with PET-MAD, 10 runs (234 atoms): 665 to 1,582 s each on 16 vCPUs (AMD EPYC, Intel Xeon).", "r²SCAN relaxation of the stack in our DFT code, 10 runs (234 atoms): 103 to 419 s each on 16 vCPUs (AMD EPYC, Intel Xeon)."]}